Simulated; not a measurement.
{"formula": "NbVF6", "space_group": "Fm-3m", "property": "refractive index and optical absorption", "method": {"name": "r²SCAN+U by independent particles, moved to HSE06's gap, without excitons, local fields, phonons or spin–orbit coupling", "program": "dft", "known_error": "We have no test on magnets, and in our tests on 54 other crystals with direct gaps over 1.2 eV, it missed the refractive index measured below the gap by 3% on average."}, "notes": ["HSE06 can hold up moments and open a false gap in a compound that is really a metal, as many with one d electron or a mixed valence are.", "The onsets share the error of HSE06's gap. In our tests on 44 magnetic insulators of 3d metals, HSE06 missed the measured gap, mostly an edge of absorption, by 0.7 eV on average, and was usually too wide.", "The remaining notes are on the crystal's structure and ground state.", "r²SCAN+U can choose the wrong magnetic order, or give one to a crystal that really has none."], "caution": "Some of these results are doubtful; see the notes after them.", "structure": {"cell": {"a": 8.072}, "sites": [["Nb", "4a", 0, 0, 0], ["V", "4b", 0.5, 0.5, 0.5], ["F", "24e", 0.2462, 0, 0]], "relaxed_in": "r²SCAN+U (U = 1 eV on V)", "starting_structure": "a calculated one from the Materials Cloud three-dimensional crystals database, as copied in the data set Massive Atomic Diversity"}, "values": {"refractive_index_at_long_wavelengths": 1.69, "electronic_permittivity": 2.85, "refractive_index_at_589_nm": 1.9, "abbe_number": null, "onset_of_direct_absorption_at_1_per_μm_eV": 2.67, "onset_above_band_gap_eV": 0.63, "onset_of_direct_absorption_at_10_per_μm_eV": 2.71, "direct_absorption_at_589_nm_per_μm": 0, "efficiency_of_an_ideal_solar_cell_0.5_μm_thick_by_direct_absorption_percent": 5.5}, "ground_state": {"method": "r²SCAN+U", "program": "dft", "energy_above_hull_meV_per_atom": 11, "magnetic_order": "antiferromagnetic"}, "notes_on_the_results": {"notes": ["Every transition is moved up by 1.43 eV, which makes the least direct gap 2.05 eV, as in HSE06. That is also its band gap, to within 0.02 eV.", "The transition across r²SCAN+U's least direct gap is forbidden or nearly so: its Kane energy 2|p|²/m is under 0.01 eV. No transition at that point up to 3.0 eV higher has a mean Kane energy of 1 eV.", "Direct absorption that is under 1 per μm, but can still matter in a thick piece, begins at the least direct gap of 2.05 eV.", "Some polarisation reaches 1 per μm at 2.67 eV, and at 3.24 eV all of them do, a spread of 0.57 eV.", "Up to 9 eV, the mean ε₂, smoothed, has 5 peaks, of which the lowest in energy and the most prominent are 6.8 at 2.8 eV, 3.8 at 3.4 eV, 1.5 at 4.2 eV and 1.6 at 8.4 eV.", "The mean index rises by 0.5167 from 656 to 486 nm, for an Abbe number of 1.8, which doesn't count, since the crystal absorbs at or near those wavelengths.", "Sunlight (AM1.5G) offers 13.7 mA/cm² above the band gap of 2.04 eV, of which a film 500 nm thick on a mirror, with no reflection at its front, absorbs 3.5. With only the radiative loss of a perfect absorber with that gap, a film's efficiency would be 5.5%. That is as uncertain as the absorption near the edge.", "The shift exceeds the gap that it corrects, so the strength of the absorption near the edge is uncertain. Where that absorption is strong, the index is uncertain too, even at long wavelengths. In a magnet one shift for all transitions is crude, and those within an ion's own shell, which colour many such crystals, are missing. Its magnetic order, with its orbitals, has less symmetry than the given structure, and so adds to any difference between polarisations. Domains, or warmth, would average that part out.", "The order of its spins splits polarisations that the given structure makes alike, so the spread of the onsets is unsure, and the birefringence may owe something to that order.", "The remaining notes are on the crystal's structure and ground state.", "Another structure of this formula, one from the Materials Project in space group R-3, lies 5 meV per atom below the crystal.", "In its magnetic order, a distortion strains the crystal by up to 0.7% and shifts atoms by up to 0.03 Å, which is averaged out in the structure that is given.", "The crystal has moments on Nb, which has no U, and in our tests on such compounds the gap in r²SCAN+U was typically a third of HSE06's."]}, "run_times": {"this_property": ["HSE06 single point (16 atoms, 32 k-points, spin-polarised): 15 s on 16 vCPUs (AMD EPYC).", "r²SCAN+U single point with independent-particle optics, 2 runs (16 atoms, 150 k-points, spin-polarised): 52 s (1 k-point for the optics, 42 empty bands) and 12 min (74 empty bands) on 4 vCPUs (AMD EPYC).", "Together these used 57 vCPU-minutes."]}}